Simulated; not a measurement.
{"formula": "Rb2TlUTe4", "space_group": "P2/m", "property": "band gap", "method": {"name": "HSE06, without phonons or spin–orbit coupling", "program": "dft", "known_error": "In our tests HSE06 left no gap in two magnets that are measured to have one of about 1 eV or more."}, "notes": ["The calculation keeps the crystal's symmetry, so it could miss a gap that needs orbitals or charges to order, or atoms to pair.", "The remaining notes are on the crystal's structure and ground state.", "A partly filled 5f shell has several states in r²SCAN, and a calculation can end in one that is up to 0.1 eV per atom above the lowest, with another gap and another ranking of the magnetic orders. In our tests, r²SCAN's volumes for metals with moments on uranium ran from 4% too small to 7% too large.", "DFT can miss strong correlation in the 5f bands of uranium, so the real states at the Fermi level may be quite different.", "r²SCAN+rVV10 can give a metal moments that are too large, or that the real one lacks, and can choose the wrong order."], "caution": "Some of these results are doubtful; see the notes after them.", "values": {"band_gap_eV": 0.0}, "structure": {"cell": {"a": 8.177, "b": 4.58, "c": 8.696, "beta": 107.17}, "sites": [["Rb", "1a", 0, 0, 0], ["Rb", "1e", 0.5, 0.5, 0], ["Tl", "1f", 0, 0.5, 0.5], ["U", "1g", 0.5, 0, 0.5], ["Te", "2m", 0.2613, 0, 0.7019], ["Te", "2n", 0.285, 0.5, 0.2992]], "relaxed_in": "r²SCAN+rVV10", "starting_structure": "a calculated one from the Alexandria database"}, "ground_state": {"method": "r²SCAN+rVV10", "program": "dft", "energy_above_hull_meV_per_atom": 42, "band_gap_eV": 0.0, "band_gap_with_spin_orbit_eV": 0.0, "magnetic_order": "antiferromagnetic", "kind_of_order_is_decided_in_this_method": false}, "notes_on_the_results": {"notes": ["HSE06's state is the lower of two that were found with the d or f orbitals filled differently, by 1 meV per atom.", "The remaining notes are on the crystal's structure and ground state.", "The ground state's moments on uranium are the spins alone, without the orbital moments that spin–orbit coupling brings. The real moments on uranium, and their order, may be quite different, and in many such metals they vanish.", "The magnetic order is undecided, since the lowest states are too close to rank with confidence."]}, "run_times": {"this_property": ["HSE06 single point with band energies, 2 runs (16 atoms, 30 k-points, bands at 7 k-points, spin-polarised): 38 min to 2.1 h each on 32 vCPUs (Intel Xeon).", "PBEsol+U single point, 3 runs (16 atoms, 6 k-points, spin-polarised): 43 s to 2.1 min each on 4 vCPUs (Intel Xeon), summing to 4.0 min.", "PBEsol+U search for the lowest filling of the orbitals (16 atoms, 6 k-points, spin-polarised, light settings): 11 min on 4 vCPUs (Intel Xeon).", "HSE06 single point with band energies, with its SCF unconverged, 4 runs (16 atoms, 30 k-points, bands at 7 k-points, spin-polarised): 2.0 to 4.6 min each on 32 vCPUs (AMD EPYC), summing to 12 min.", "Together these used 95 vCPU-hours."]}}